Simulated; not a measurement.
{"formula": "Ba2ZnGe2O7", "space_group": "P-42_1m", "property": "refractive index and optical absorption", "method": {"name": "r²SCAN by independent particles, moved to HSE06's gap, without excitons, local fields, phonons or spin–orbit coupling", "program": "dft", "known_error": "In our tests on 54 crystals with direct gaps over 1.2 eV, it missed the refractive index measured below the gap by 3% on average, while Abbe numbers were about a quarter too high, and absorption near the edge was often only half the measured."}, "notes": ["The remaining notes are on the crystal's structure and ground state.", "The gap in r²SCAN is typically 20 to 30% too narrow, by our tests."], "values": {"refractive_index_at_long_wavelengths": 1.74, "electronic_permittivity": 3.03, "refractive_index_at_589_nm": 1.76, "refractive_index_at_589_nm_by_polarisation": {"across c": 1.75, "along c": 1.78}, "birefringence_at_long_wavelengths": 0.029, "birefringence_at_589_nm": 0.03, "abbe_number": 47, "onset_of_direct_absorption_at_1_per_μm_eV": 5.19, "onset_above_band_gap_eV": 0.15, "onset_of_direct_absorption_at_10_per_μm_eV": 6.05, "direct_absorption_at_589_nm_per_μm": 0, "efficiency_of_an_ideal_solar_cell_0.5_μm_thick_by_direct_absorption_percent": 0.0}, "measured": ["Measured: refractive index 1.752 (at 589 nm, middle principal value).", "Measured: refractive index 1.764 (at 589 nm, greatest principal value)."], "structure": {"cell": {"a": 8.364, "c": 5.575}, "sites": [["Ba", "4e", 0.1652, 0.6652, 0.4923], ["Zn", "2a", 0, 0, 0], ["Ge", "4e", 0.3587, 0.8587, 0.0387], ["O", "2c", 0, 0.5, 0.842], ["O", "4e", 0.3614, 0.8614, 0.7295], ["O", "8f", 0.0798, 0.183, 0.8134]], "relaxed_in": "r²SCAN", "starting_structure": "a calculated one from the Materials Project"}, "ground_state": {"method": "r²SCAN", "program": "dft", "energy_above_hull_meV_per_atom": 0, "magnetic_order": "none"}, "notes_on_the_results": {"notes": ["Every transition is moved up by 1.20 eV, which makes the least direct gap 5.17 eV, as in HSE06. The band gap in HSE06 is 5.04 eV, and without phonons nothing is absorbed between the two.", "The transition across r²SCAN's least direct gap, at Γ, is allowed: its Kane energy 2|p|²/m is 2.8 eV, as a mean over polarisations (4.2 across c and 0.00 along c). That is summed over the 2 transitions within about 0.03 eV of the lowest. Another strong transition lies only 0.07 eV higher, and isn't counted.", "The polarisations' onsets lie close together: their spread, from where one reaches 1 per μm to where all do, is 0.06 eV.", "Up to 12 eV, the mean ε₂, smoothed, has a peak of 2.5 at 8.7 eV.", "The onsets share the error of HSE06's gap. In our tests on crystals other than halides to which it gave 4 to 6 eV, HSE06 missed 14 measured band gaps by 0.4 eV on average, nearly always too narrow, and 28 edges of absorption by as much, either way."]}, "run_times": {"this_property": ["HSE06 single point (24 atoms, 16 k-points): 66 s on 16 vCPUs (Intel Xeon).", "r²SCAN single point with independent-particle optics, 2 runs (24 atoms, 54 k-points): 30 s (1 k-point for the optics, 65 empty bands) and 11 min (100 empty bands) on 4 vCPUs (AMD EPYC).", "Together these used 65 vCPU-minutes."]}}